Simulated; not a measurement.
{"formula": "LiScGeO4", "space_group": "Pnma", "property": "orbital make-up of the electronic states", "method": {"name": "r²SCAN, with Löwdin's projections of the states", "program": "our DFT code", "known_error": "In our tests on 61 crystals, our DFT code and VASP agreed within 0.05 eV on a centre and 1 point on a share nine times in ten, but another choice of orbitals often changes a share by 10 to 60% of itself, and typically moves a centre by 0.1 eV, or by 0.3 for an early metal's d and 0.7 for a metal's p."}, "notes": ["Our DFT code projects the states on free atoms' orbitals, made orthogonal by Löwdin's method, and our own script averages over energy, so counts and shares are approximate.", "A shell's centre is the mean energy of the middle 80% of its filled states, over all its element's atoms, and its marks are the means around their 10% and 90% points. Its count includes its share of the bonds, so a formally empty shell has one too.", "What a shell has below the lowest energy that is counted, as in the 2s bands of N, O and F, is left out, so its count can be short.", "Energies are from the valence-band top, and states are counted down to −12 eV, or −17 for Ge 4s. A shell may have gaps between its marks, so its centre is a mean and needn't be a level. Weight in a distant band can pull a mark far out, and the centre too.", "The shares of the highest filled and the lowest empty state are means over any states that are degenerate with them. Those within 0.3 eV can differ, since a flatter band nearby can outweigh that state.", "The d shell of Sc is wide enough to take in part of the neighbours' states, so its weight in the filled states can be too high.", "The remaining notes are on the crystal's structure and ground state.", "The gap in r²SCAN is typically 20 to 30% too narrow, by our tests."], "caution": "Some of these results are doubtful; see the notes after them.", "values": {"filled_shells": {"Sc 3d": {"electrons_per_atom": 1.1, "centre_eV": -2.44, "lower_mark_eV": -4.7, "upper_mark_eV": -0.9}, "Ge 4s": {"electrons_per_atom": 0.5, "centre_eV": -6.36, "lower_mark_eV": -6.5, "upper_mark_eV": -5.7}, "Ge 4p": {"electrons_per_atom": 1.0, "centre_eV": -3.61, "lower_mark_eV": -4.3, "upper_mark_eV": -2.3}, "O 2p": {"electrons_per_atom": 5.1, "centre_eV": -1.91, "lower_mark_eV": -4.5, "upper_mark_eV": -0.5}}, "shares_within_0.3_eV_of_the_valence_band_top_percent": {"O 2p": 97, "Sc 3d": 1, "the rest": 1}, "shares_within_0.3_eV_of_the_conduction_band_bottom_percent": {"Sc 3d": 26, "Ge 4s": 14, "O 2p": 14, "Ge 4p": 1, "the rest": 45}, "shares_of_the_highest_filled_state_percent": {"O 2p": 98, "the rest": 1}, "shares_of_the_lowest_empty_state_percent": {"Sc 3d": 16, "Ge 4s": 14, "O 2p": 12, "Ge 4p": 1, "the rest": 57}}, "structure": {"cell": {"a": 10.653, "b": 5.992, "c": 4.963}, "sites": [["Li", "4a", 0, 0, 0], ["Sc", "4c", 0.2285, 0.25, 0.4966], ["Ge", "4c", 0.4105, 0.25, 0.052], ["O", "4c", 0.0585, 0.25, 0.2982], ["O", "4c", 0.4037, 0.25, 0.7047], ["O", "8d", 0.1723, 0.5296, 0.7155]], "relaxed_in": "r²SCAN", "starting_structure": "a calculated one from the Materials Project"}, "ground_state": {"method": "r²SCAN", "program": "our DFT code", "energy_above_hull_meV_per_atom": 5, "magnetic_order": "none"}, "notes_on_the_results": {"notes": ["The rest of the states lies in shells that aren't named, such as most elements' outer s, or in no orbital, as between the atoms. At the conduction-band bottom it is so large that the named shells are a poor description. Most metals' empty p shells aren't projected on, so their neighbours' counts and shares take in part of that weight."]}, "run_times": {"this_property": ["Our DFT code, r²SCAN single point with density of states (28 atoms, 75 k-points, 660-point k-mesh for the density of states): 44 s on 16 vCPUs (AMD EPYC)."]}}